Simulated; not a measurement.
{"formula": "ZnPdF6", "space_group": "R-3", "property": "dielectric response", "method": {"name": "r²SCAN perturbation theory, at 0 K", "program": "dft", "known_error": "In our tests against measurements, in r²SCAN, electronic permittivities under 5, in transition metals' compounds, were typically 10% off (4 crystals), and static ones under 20 were 4% off (85, mostly measured at room temperature)."}, "notes": ["The indices and the reflectance, at normal incidence, hold well below the gap and above the vibrations, and the polarisability is by Clausius and Mossotti's relation. A single permittivity is a mean over directions, and the single index and the reflectance follow from the mean electronic permittivity. The principal indices are listed lowest first, and the birefringence is their spread.", "Tensors have x along a and y in the plane of a and b, and a Born tensor is that of the atom at its site's listed position, with a row for each direction of the field.", "The listed frequencies are harmonic, at Γ and transverse, with each degenerate set given once. Stability away from Γ wasn't calculated.", "The remaining notes are on the crystal's structure and ground state.", "In our tests on compounds of Rh, Ir, Pd, Pt or Au with oxygen or a halogen, the gap in r²SCAN was typically 30 to 50% narrower than HSE06's, which may itself be too wide."], "structure": {"cell": {"a": 4.954, "c": 13.646}, "sites": [["Zn", "3a", 0, 0, 0], ["Pd", "3b", 0, 0, 0.5], ["F", "18f", 0.0102, 0.3594, 0.2485]], "relaxed_in": "r²SCAN", "starting_structure": "a measured one from the Crystallography Open Database"}, "values": {"static_permittivity": 6.34, "electronic_permittivity": 3.56, "ionic_permittivity": 2.78, "refractive_index": 1.89, "principal_refractive_indices": [1.864, 1.864, 1.931], "birefringence": 0.067, "reflectance_below_the_gap": 0.094, "electronic_polarisability_Å3_per_formula_unit": 10.6, "static_permittivity_tensor": [[6.0, 0, 0], [0, 6.0, 0], [0, 0, 7.01]], "electronic_permittivity_tensor": [[3.47, 0, 0], [0, 3.47, 0], [0, 0, 3.73]], "born_charges_e": [{"site": "Zn", "mean": 2.77, "tensor": [[2.64, -0.43, 0], [0.43, 2.64, 0], [0, 0, 3.02]]}, {"site": "Pd", "mean": 3.14, "tensor": [[3.14, 0.56, 0], [-0.56, 3.14, 0], [0, 0, 3.14]]}, {"site": "F", "mean": -0.98, "tensor": [[-0.97, -0.49, 0.61], [-0.45, -0.95, 0.51], [0.55, 0.58, -1.03]]}], "infrared_active_frequencies_cm-1": [177, 178, 223, 269, 335, 350, 575, 576], "permittivity_that_each_adds": [0.72, 0.91, 0.08, 0.02, 0.06, 0.17, 0.53, 0.3], "other_optical_frequencies_cm-1": [144, 226, 253, 270, 538, 582], "highest_polar_longitudinal_frequency_cm-1": 646}, "ground_state": {"method": "r²SCAN", "program": "dft", "energy_above_hull_meV_per_atom": 0, "magnetic_order": "none"}, "notes_on_the_results": {"notes": ["Of the 2.78 that the ions add to the mean permittivity, 0.91 comes from the vibration at 178 cm⁻¹ (kinetic energy 55% Zn and 37% F), 0.72 from that at 177 cm⁻¹ (59% Zn and 37% F) and 0.53 from that at 575 cm⁻¹ (75% F and 25% Pd). The polar vibrations' mean frequency, weighted by what each adds and taken over inverse squares, is 220 cm⁻¹.", "The lowest optical vibration's kinetic energy is 100% F, and the highest one's 100% F.", "The structure's symmetry forbids piezoelectricity."]}, "run_times": {"this_property": ["r²SCAN DFPT Γ-point phonons, permittivity and Born charges with their ground state (8 atoms, 196 k-points, 196-point k-mesh for the density and further k-points of its own for the field's response): 17 s on 16 vCPUs (AMD EPYC)."]}}